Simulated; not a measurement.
{"material": "amorphous Hf₂Sc₂O₇ on GaN", "family": "amorphous insulators on GaN and silicon carbide", "design": {"channel": "GaN", "host": "Hf", "guest": "Sc", "share": 0.5, "nitrogen": 0}, "what": "one periodic stack of amorphous Hf₂Sc₂O₇ and GaN(0001), with two interfaces", "formula": "Ga120Hf20Sc20H18N120O79", "method": "Quenched from the melt with the learned potential PET-MAD, and partly relaxed in r²SCAN with the channel's inner planes held. The barriers use this stack's line-up, HSE06 edges for the channel, and dielectric-dependent PBE0 edges for the vibrating glass. The channel is two mirrored halves, whose backs are capped with hydrogen and face each other across a gap.", "check_against_measurements": {"summary": "Barriers for holes were compared with 18 photoemission values from three groups, mostly of simple oxides on GaN. A change of insulator within one group's values was 0.63 eV off, against 1.03 eV for predicting no change, but among the metal oxides alone it was hardly better than predicting no change. Barriers for electrons failed the same check (1.6 eV off, no better than no change), and oxynitrides, the interface's own dipole and the other properties are unchecked.", "properties": {"barrier for holes": {"bar": "missed, with an error in a change of 0.63 eV, where 0.5 was allowed and predicting no change gives 1.03", "least_change_taken_as_resolved": "0.65 eV"}}, "failed": {"barrier for electrons": "an error in a change of 1.63 eV, against a bar of 0.50 and 1.60 for predicting no change"}}, "known_limit": "Against 12 measured cases on GaN and SiC, ten of this method's conduction edges were within about 0.8 eV, as often high as low. MgO's was about 3 eV too low, and that of an oxide of Al and Ti 1.5 eV too high. So a change in the barrier for electrons between insulators was no better than predicting none.", "caveats": ["By our own rule, a cell is partly crystallised if its cations' strongest Bragg peak is over half a perfect crystal's. Glassy ones have 0.15 to 0.4 of it, and some lie between.", "The hybrid's gaps of these glasses can miss those of real films by about 2 eV either way. Silica's is 9.9 eV against a measured 8.9 (Afanas'ev and Stesmans, 2000), and MgO's barriers on GaN are 2.3 eV for holes and 0.1 for electrons, against a measured 1.2 and 2.8 (Supardan and colleagues, 2019)."], "against_photoemission": "This very pair wasn't compared. In the check's HfO₂ on GaN, the barrier for holes is 0.31 eV above the median of 2 series of measurements (whose values span 1.3 eV). This design may miss by another amount.", "quench_ps": 13.8, "partly_crystallised": false, "strongest_bragg_peak_of_the_cations": 0.453, "barriers_ev": {"electrons": 2.17, "holes": 0.752}, "r2scan_gap_at_one_k_point_ev": 2.335, "largest_force_left_ev_angstrom": 0.115, "structure_from_learned_potential": {"lattice_angstrom": [[9.567, 5.524, 0.0], [-9.567, 5.524, 0.0], [0.0, 0.0, 46.169]], "sites_fractional": [["Ga", 0.9928, 0.4948, 0.6085], ["Ga", 0.1632, 0.8328, 0.6051], ["Ga", 0.9961, 0.0014, 0.6083], ["Ga", 0.1631, 0.334, 0.6087], ["Ga", 0.3267, 0.6668, 0.6068], ["Ga", 0.3321, 0.1666, 0.6074], ["Ga", 0.4913, 0.499, 0.6085], ["Ga", 0.6622, 0.8268, 0.6064], ["Ga", 0.4902, 0.9904, 0.6041], ["Ga", 0.6597, 0.3291, 0.6066], ["Ga", 0.8254, 0.6577, 0.6089], ["Ga", 0.8243, 0.1609, 0.6075], ["N", 0.1577, 0.6624, 0.5933], ["N", 0.3289, 0.0003, 0.5918], ["N", 0.1621, 0.1661, 0.5947], ["N", 0.3264, 0.4989, 0.5937], ["N", 0.4972, 0.8268, 0.5925], ["N", 0.4957, 0.3348, 0.5941], ["N", 0.6618, 0.6601, 0.5936], ["N", 0.8303, 0.9969, 0.594], ["N", 0.6595, 0.162, 0.5931], ["N", 0.8276, 0.4954, 0.5934], ["N", 0.9909, 0.8308, 0.5954], ["N", 0.9937, 0.3277, 0.5948], ["Ga", 0.1653, 0.6655, 0.5512], ["Ga", 0.3329, 0.0006, 0.5503], ["Ga", 0.1661, 0.1669, 0.5519], ["Ga", 0.3326, 0.4997, 0.5516], ["Ga", 0.4999, 0.832, 0.5506], ["Ga", 0.4996, 0.334, 0.5516], ["Ga", 0.666, 0.6652, 0.5516], ["Ga", 0.8335, 0.9999, 0.5515], ["Ga", 0.6665, 0.1667, 0.551], ["Ga", 0.833, 0.4999, 0.5515], ["Ga", 0.9977, 0.8327, 0.5519], ["Ga", 0.9995, 0.3328, 0.5521], ["N", 0.0, 0.5, 0.5376], ["N", 0.1667, 0.8333, 0.5376], ["N", 0.0, 0.0, 0.5376], ["N", 0.1667, 0.3333, 0.5376], ["N", 0.3333, 0.6667, 0.5376], ["N", 0.3333, 0.1667, 0.5376], ["N", 0.5, 0.5, 0.5376], ["N", 0.6667, 0.8333, 0.5376], ["N", 0.5, 0.0, 0.5376], ["N", 0.6667, 0.3333, 0.5376], ["N", 0.8333, 0.6667, 0.5376], ["N", 0.8333, 0.1667, 0.5376], ["Ga", 0.0, 0.5, 0.4952], ["Ga", 0.1667, 0.8333, 0.4952], ["Ga", 0.0, 0.0, 0.4952], ["Ga", 0.1667, 0.3333, 0.4952], ["Ga", 0.3333, 0.6667, 0.4952], ["Ga", 0.3333, 0.1667, 0.4952], ["Ga", 0.5, 0.5, 0.4952], ["Ga", 0.6667, 0.8333, 0.4952], ["Ga", 0.5, 0.0, 0.4952], ["Ga", 0.6667, 0.3333, 0.4952], ["Ga", 0.8333, 0.6667, 0.4952], ["Ga", 0.8333, 0.1667, 0.4952], ["N", 0.1667, 0.6667, 0.4813], ["N", 0.3333, 1.0, 0.4813], ["N", 0.1667, 0.1667, 0.4813], ["N", 0.3333, 0.5, 0.4813], ["N", 0.5, 0.8333, 0.4813], ["N", 0.5, 0.3333, 0.4813], ["N", 0.6667, 0.6667, 0.4813], ["N", 0.8333, 1.0, 0.4813], ["N", 0.6667, 0.1667, 0.4813], ["N", 0.8333, 0.5, 0.4813], ["N", 0.0, 0.8333, 0.4813], ["N", 1.0, 0.3333, 0.4813], ["Ga", 0.1667, 0.6667, 0.439], ["Ga", 0.3333, 1.0, 0.439], ["Ga", 0.1667, 0.1667, 0.439], ["Ga", 0.3333, 0.5, 0.439], ["Ga", 0.5, 0.8333, 0.439], ["Ga", 0.5, 0.3333, 0.439], ["Ga", 0.6667, 0.6667, 0.439], ["Ga", 0.8333, 1.0, 0.439], ["Ga", 0.6667, 0.1667, 0.439], ["Ga", 0.8333, 0.5, 0.439], ["Ga", 0.0, 0.8333, 0.439], ["Ga", 1.0, 0.3333, 0.439], ["N", 0.0, 0.5, 0.4251], ["N", 0.1667, 0.8333, 0.4251], ["N", 0.0, 0.0, 0.4251], ["N", 0.1667, 0.3333, 0.4251], ["N", 0.3333, 0.6667, 0.4251], ["N", 0.3333, 0.1667, 0.4251], ["N", 0.5, 0.5, 0.4251], ["N", 0.6667, 0.8333, 0.4251], ["N", 0.5, 0.0, 0.4251], ["N", 0.6667, 0.3333, 0.4251], ["N", 0.8333, 0.6667, 0.4251], ["N", 0.8333, 0.1667, 0.4251], ["Ga", 0.0, 0.5, 0.3827], ["Ga", 0.1667, 0.8333, 0.3827], ["Ga", 0.0, 0.0, 0.3827], ["Ga", 0.1667, 0.3333, 0.3827], ["Ga", 0.3333, 0.6667, 0.3827], ["Ga", 0.3333, 0.1667, 0.3827], ["Ga", 0.5, 0.5, 0.3827], ["Ga", 0.6667, 0.8333, 0.3827], ["Ga", 0.5, 0.0, 0.3827], ["Ga", 0.6667, 0.3333, 0.3827], ["Ga", 0.8333, 0.6667, 0.3827], ["Ga", 0.8333, 0.1667, 0.3827], ["N", 0.1667, 0.6667, 0.3688], ["N", 0.3333, 1.0, 0.3688], ["N", 0.1667, 0.1667, 0.3688], ["N", 0.3333, 0.5, 0.3688], ["N", 0.5, 0.8333, 0.3688], ["N", 0.5, 0.3333, 0.3688], ["N", 0.6667, 0.6667, 0.3688], ["N", 0.8333, 1.0, 0.3688], ["N", 0.6667, 0.1667, 0.3688], ["N", 0.8333, 0.5, 0.3688], ["N", 0.0, 0.8333, 0.3688], ["N", 1.0, 0.3333, 0.3688], ["H", 0.3333, 1.0, 0.3467], ["H", 0.1667, 0.1667, 0.3467], ["H", 0.3333, 0.5, 0.3467], ["H", 0.5, 0.8333, 0.3467], ["H", 0.6667, 0.6667, 0.3467], ["H", 0.6667, 0.1667, 0.3467], ["H", 0.8333, 0.5, 0.3467], ["H", 0.0, 0.8333, 0.3467], ["H", 1.0, 0.3333, 0.3467], ["Ga", 0.0072, 0.5036, 0.007], ["Ga", 0.1781, 0.8422, 0.9983], ["Ga", 0.0089, 0.0065, 0.9993], ["Ga", 0.1805, 0.3383, 0.9987], ["Ga", 0.3447, 0.6733, 0.0002], ["Ga", 0.3418, 0.1708, 0.9993], ["Ga", 0.5082, 0.5029, 0.0002], ["Ga", 0.6792, 0.8397, 0.0006], ["Ga", 0.5077, 0.0019, 0.0034], ["Ga", 0.6743, 0.343, 0.0006], ["Ga", 0.8416, 0.6741, 0.9968], ["Ga", 0.8381, 0.1706, 0.9988], ["N", 0.1751, 0.6717, 0.0133], ["N", 0.3412, 0.0055, 0.0147], ["N", 0.1744, 0.1705, 0.0139], ["N", 0.3412, 0.5053, 0.0137], ["N", 0.51, 0.8357, 0.0154], ["N", 0.5079, 0.3385, 0.0145], ["N", 0.6755, 0.6695, 0.0138], ["N", 0.842, 0.0081, 0.0139], ["N", 0.6754, 0.1757, 0.0141], ["N", 0.8421, 0.5087, 0.0137], ["N", 0.0084, 0.8377, 0.0124], ["N", 0.0088, 0.3362, 0.013], ["Ga", 0.1698, 0.6698, 0.0567], ["Ga", 0.3339, 0.0014, 0.0564], ["Ga", 0.1676, 0.1668, 0.0559], ["Ga", 0.3345, 0.5005, 0.056], ["Ga", 0.5017, 0.8333, 0.0569], ["Ga", 0.5004, 0.3337, 0.0563], ["Ga", 0.6678, 0.6667, 0.0559], ["Ga", 0.8344, 0.0008, 0.056], ["Ga", 0.6685, 0.1683, 0.0564], ["Ga", 0.8328, 0.5016, 0.0567], ["Ga", 0.0008, 0.8338, 0.0552], ["Ga", 0.0013, 0.3315, 0.0565], ["N", 0.0, 0.5, 0.0701], ["N", 0.1667, 0.8333, 0.0701], ["N", 0.0, 0.0, 0.0701], ["N", 0.1667, 0.3333, 0.0701], ["N", 0.3333, 0.6667, 0.0701], ["N", 0.3333, 0.1667, 0.0701], ["N", 0.5, 0.5, 0.0701], ["N", 0.6667, 0.8333, 0.0701], ["N", 0.5, 0.0, 0.0701], ["N", 0.6667, 0.3333, 0.0701], ["N", 0.8333, 0.6667, 0.0701], ["N", 0.8333, 0.1667, 0.0701], ["Ga", 0.0, 0.5, 0.1125], ["Ga", 0.1667, 0.8333, 0.1125], ["Ga", 0.0, 0.0, 0.1125], ["Ga", 0.1667, 0.3333, 0.1125], ["Ga", 0.3333, 0.6667, 0.1125], ["Ga", 0.3333, 0.1667, 0.1125], ["Ga", 0.5, 0.5, 0.1125], ["Ga", 0.6667, 0.8333, 0.1125], ["Ga", 0.5, 0.0, 0.1125], ["Ga", 0.6667, 0.3333, 0.1125], ["Ga", 0.8333, 0.6667, 0.1125], ["Ga", 0.8333, 0.1667, 0.1125], ["N", 0.1667, 0.6667, 0.1264], ["N", 0.3333, 1.0, 0.1264], ["N", 0.1667, 0.1667, 0.1264], ["N", 0.3333, 0.5, 0.1264], ["N", 0.5, 0.8333, 0.1264], ["N", 0.5, 0.3333, 0.1264], ["N", 0.6667, 0.6667, 0.1264], ["N", 0.8333, 1.0, 0.1264], ["N", 0.6667, 0.1667, 0.1264], ["N", 0.8333, 0.5, 0.1264], ["N", 0.0, 0.8333, 0.1264], ["N", 1.0, 0.3333, 0.1264], ["Ga", 0.1667, 0.6667, 0.1688], ["Ga", 0.3333, 1.0, 0.1688], ["Ga", 0.1667, 0.1667, 0.1688], ["Ga", 0.3333, 0.5, 0.1688], ["Ga", 0.5, 0.8333, 0.1688], ["Ga", 0.5, 0.3333, 0.1688], ["Ga", 0.6667, 0.6667, 0.1688], ["Ga", 0.8333, 1.0, 0.1688], ["Ga", 0.6667, 0.1667, 0.1688], ["Ga", 0.8333, 0.5, 0.1688], ["Ga", 0.0, 0.8333, 0.1688], ["Ga", 1.0, 0.3333, 0.1688], ["N", 0.0, 0.5, 0.1826], ["N", 0.1667, 0.8333, 0.1826], ["N", 0.0, 0.0, 0.1826], ["N", 0.1667, 0.3333, 0.1826], ["N", 0.3333, 0.6667, 0.1826], ["N", 0.3333, 0.1667, 0.1826], ["N", 0.5, 0.5, 0.1826], ["N", 0.6667, 0.8333, 0.1826], ["N", 0.5, 0.0, 0.1826], ["N", 0.6667, 0.3333, 0.1826], ["N", 0.8333, 0.6667, 0.1826], ["N", 0.8333, 0.1667, 0.1826], ["Ga", 0.0, 0.5, 0.225], ["Ga", 0.1667, 0.8333, 0.225], ["Ga", 0.0, 0.0, 0.225], ["Ga", 0.1667, 0.3333, 0.225], ["Ga", 0.3333, 0.6667, 0.225], ["Ga", 0.3333, 0.1667, 0.225], ["Ga", 0.5, 0.5, 0.225], ["Ga", 0.6667, 0.8333, 0.225], ["Ga", 0.5, 0.0, 0.225], ["Ga", 0.6667, 0.3333, 0.225], ["Ga", 0.8333, 0.6667, 0.225], ["Ga", 0.8333, 0.1667, 0.225], ["N", 0.1667, 0.6667, 0.2389], ["N", 0.3333, 1.0, 0.2389], ["N", 0.1667, 0.1667, 0.2389], ["N", 0.3333, 0.5, 0.2389], ["N", 0.5, 0.8333, 0.2389], ["N", 0.5, 0.3333, 0.2389], ["N", 0.6667, 0.6667, 0.2389], ["N", 0.8333, 1.0, 0.2389], ["N", 0.6667, 0.1667, 0.2389], ["N", 0.8333, 0.5, 0.2389], ["N", 0.0, 0.8333, 0.2389], ["N", 1.0, 0.3333, 0.2389], ["H", 0.3333, 1.0, 0.261], ["H", 0.1667, 0.1667, 0.261], ["H", 0.3333, 0.5, 0.261], ["H", 0.5, 0.8333, 0.261], ["H", 0.6667, 0.6667, 0.261], ["H", 0.6667, 0.1667, 0.261], ["H", 0.8333, 0.5, 0.261], ["H", 0.0, 0.8333, 0.261], ["H", 1.0, 0.3333, 0.261], ["O", 0.3644, 0.196, 0.9607], ["Hf", 0.8808, 0.8564, 0.9308], ["O", 0.2806, 0.6872, 0.7028], ["O", 0.811, 0.0996, 0.8003], ["O", 0.1732, 0.3557, 0.649], ["O", 0.5406, 0.8291, 0.9104], ["O", 0.9538, 0.341, 0.7434], ["O", 0.837, 0.1864, 0.9585], ["O", 0.4824, 0.297, 0.7362], ["O", 0.0446, 0.4238, 0.8062], ["O", 0.6328, 0.9774, 0.6949], ["O", 0.0029, 0.8238, 0.9047], ["Sc", 0.5572, 0.6773, 0.8763], ["Hf", 0.534, 0.6854, 0.9397], ["Sc", 0.7293, 0.5148, 0.9262], ["O", 0.8814, 0.022, 0.9099], ["O", 0.5827, 0.6655, 0.7586], ["O", 0.5063, 0.5036, 0.9598], ["Hf", 0.4885, 0.193, 0.7725], ["Hf", 0.8133, 0.4588, 0.6732], ["O", 0.08, 0.5451, 0.8634], ["Hf", 0.1017, 0.5401, 0.7251], ["O", 0.0373, 0.3432, 0.9042], ["Sc", 0.5321, 0.7963, 0.7274], ["O", 0.6962, 0.3584, 0.9601], ["O", 0.7303, 0.2143, 0.9023], ["Hf", 0.4974, 0.3546, 0.831], ["Sc", 0.8022, 0.8292, 0.7567], ["Hf", 0.6082, 0.1156, 0.6671], ["O", 0.7131, 0.9544, 0.7472], ["Sc", 0.6108, 0.9876, 0.7832], ["O", 0.9635, 0.567, 0.7046], ["Hf", 0.5627, 0.6712, 0.8043], ["O", 0.5636, 0.561, 0.8409], ["O", 0.2562, 0.7253, 0.8121], ["O", 0.6907, 0.6815, 0.9117], ["O", 0.5417, 0.3506, 0.9109], ["O", 0.8773, 0.1595, 0.8598], ["O", 0.6391, 0.3267, 0.8477], ["Sc", 0.7683, 0.1587, 0.7266], ["O", 0.5826, 0.4028, 0.7877], ["O", 0.232, 0.1827, 0.6977], ["O", 0.4955, 0.6365, 0.6993], ["O", 0.5386, 0.9968, 0.9645], ["Hf", 0.7983, 0.9686, 0.6743], ["O", 0.3081, 0.0332, 0.7543], ["O", 0.4686, 0.9581, 0.6433], ["O", 0.0051, 0.0262, 0.6536], ["O", 0.4268, 0.0755, 0.6881], ["O", 0.736, 0.2712, 0.6967], ["Hf", 0.9692, 0.2641, 0.7821], ["Hf", 0.077, 0.7092, 0.8871], ["O", 0.7055, 0.8611, 0.8604], ["Hf", 0.1618, 0.0606, 0.7737], ["O", 0.4327, 0.8413, 0.7564], ["O", 0.3705, 0.1945, 0.8589], ["Hf", 0.3724, 0.8659, 0.9357], ["Sc", 0.7094, 0.0143, 0.8859], ["O", 0.8456, 0.6742, 0.9569], ["O", 0.9561, 0.4705, 0.6472], ["O", 0.6377, 0.4713, 0.6952], ["Sc", 0.4072, 0.8593, 0.8431], ["Sc", 0.8452, 0.9821, 0.8309], ["O", 0.7796, 0.8122, 0.6989], ["Hf", 0.105, 0.249, 0.6854], ["O", 0.382, 0.7036, 0.9607], ["Sc", 0.3022, 0.8311, 0.6726], ["O", 0.7037, 0.8266, 0.9612], ["Hf", 0.276, 0.8456, 0.7792], ["Hf", 0.648, 0.639, 0.674], ["O", 0.4484, 0.0124, 0.8002], ["Hf", 0.1751, 0.0116, 0.6693], ["Sc", 0.0186, 0.1922, 0.9371], ["O", 0.6487, 0.3017, 0.647], ["O", 0.2202, 0.865, 0.8598], ["Sc", 0.6181, 0.5039, 0.7473], ["O", 0.7825, 0.8228, 0.7994], ["O", 0.3268, 0.1689, 0.6468], ["O", 0.0007, 0.0134, 0.9596], ["O", 0.3616, 0.5295, 0.8016], ["O", 0.1436, 0.9122, 0.8003], ["O", 0.551, 0.0241, 0.8629], ["Sc", 0.0739, 0.1995, 0.8737], ["O", 0.227, 0.8547, 0.9606], ["O", 0.2054, 0.3878, 0.8571], ["Sc", 0.9013, 0.363, 0.8789], ["O", 0.5441, 0.8328, 0.8131], ["O", 0.0091, 0.9267, 0.747], ["O", 0.1766, 0.8617, 0.6442], ["O", 0.2236, 0.7027, 0.9101], ["O", 0.1928, 0.3345, 0.9592], ["O", 0.6855, 0.8115, 0.6459], ["Sc", 0.2253, 0.5206, 0.8926], ["Sc", 0.0077, 0.7586, 0.7283], ["O", 0.1229, 0.6932, 0.752], ["O", 0.78, 0.1135, 0.6465], ["O", 0.8816, 0.5255, 0.8993], ["O", 0.0994, 0.2009, 0.7748], ["O", 0.7961, 0.6148, 0.6491], ["O", 0.0488, 0.0509, 0.8427], ["O", 0.1821, 0.424, 0.706], ["O", 0.651, 0.1672, 0.7596], ["O", 0.3087, 0.6805, 0.6461], ["O", 0.1507, 0.8678, 0.6979], ["Hf", 0.6541, 0.1775, 0.9424], ["O", 0.3752, 0.6709, 0.8598], ["Sc", 0.5315, 0.186, 0.8805], ["Sc", 0.3256, 0.5557, 0.6735], ["Sc", 0.2151, 0.0244, 0.8393], ["O", 0.4029, 0.5311, 0.9088], ["O", 0.9167, 0.1342, 0.7012], ["O", 0.4682, 0.0588, 0.9177], ["Sc", 0.4507, 0.2637, 0.6942], ["Hf", 0.3647, 0.3257, 0.9324], ["O", 0.8126, 0.6527, 0.7446], ["Hf", 0.2215, 0.5341, 0.8275], ["O", 0.4767, 0.5214, 0.6482], ["O", 0.3394, 0.1899, 0.8024], ["O", 0.186, 0.2116, 0.9097]]}, "structure_after_r2scan": {"lattice_angstrom": [[9.567, 5.524, 0.0], [-9.567, 5.524, 0.0], [0.0, 0.0, 46.169]], "sites_fractional": [["Ga", 0.9927, 0.4942, 0.6087], ["Ga", 0.1633, 0.8323, 0.6053], ["Ga", 0.9963, 0.0008, 0.6086], ["Ga", 0.1633, 0.3336, 0.6087], ["Ga", 0.3267, 0.6661, 0.6069], ["Ga", 0.3324, 0.1661, 0.6076], ["Ga", 0.4912, 0.4984, 0.6086], ["Ga", 0.6627, 0.8265, 0.6066], ["Ga", 0.4906, 0.9901, 0.6047], ["Ga", 0.6597, 0.3284, 0.607], ["Ga", 0.8251, 0.657, 0.6091], ["Ga", 0.8244, 0.1602, 0.608], ["N", 0.1578, 0.6622, 0.5934], ["N", 0.3294, 0.9998, 0.592], ["N", 0.1623, 0.1654, 0.5948], ["N", 0.3266, 0.4985, 0.5937], ["N", 0.4976, 0.8266, 0.5927], ["N", 0.4961, 0.3344, 0.5942], ["N", 0.6619, 0.6596, 0.5937], ["N", 0.8306, 0.9965, 0.5941], ["N", 0.6598, 0.1615, 0.5934], ["N", 0.8273, 0.4947, 0.5936], ["N", 0.9909, 0.8303, 0.5955], ["N", 0.9936, 0.3271, 0.5948], ["Ga", 0.1652, 0.6655, 0.5514], ["Ga", 0.3331, 0.0007, 0.5506], ["Ga", 0.166, 0.1668, 0.552], ["Ga", 0.3327, 0.4998, 0.5517], ["Ga", 0.4999, 0.832, 0.5508], ["Ga", 0.4998, 0.3341, 0.5518], ["Ga", 0.6661, 0.6651, 0.5517], ["Ga", 0.8334, 0.9999, 0.5516], ["Ga", 0.6663, 0.1665, 0.5513], ["Ga", 0.8329, 0.4997, 0.5517], ["Ga", 0.9978, 0.8328, 0.5521], ["Ga", 0.9994, 0.3327, 0.5522], ["N", 0.0, 0.5, 0.5376], ["N", 0.1667, 0.8333, 0.5376], ["N", 0.0, 0.0, 0.5376], ["N", 0.1667, 0.3333, 0.5376], ["N", 0.3333, 0.6667, 0.5376], ["N", 0.3333, 0.1667, 0.5376], ["N", 0.5, 0.5, 0.5376], ["N", 0.6667, 0.8333, 0.5376], ["N", 0.5, 0.0, 0.5376], ["N", 0.6667, 0.3333, 0.5376], ["N", 0.8333, 0.6667, 0.5376], ["N", 0.8333, 0.1667, 0.5376], ["Ga", 0.0, 0.5, 0.4952], ["Ga", 0.1667, 0.8333, 0.4952], ["Ga", 0.0, 0.0, 0.4952], ["Ga", 0.1667, 0.3333, 0.4952], ["Ga", 0.3333, 0.6667, 0.4952], ["Ga", 0.3333, 0.1667, 0.4952], ["Ga", 0.5, 0.5, 0.4952], ["Ga", 0.6667, 0.8333, 0.4952], ["Ga", 0.5, 0.0, 0.4952], ["Ga", 0.6667, 0.3333, 0.4952], ["Ga", 0.8333, 0.6667, 0.4952], ["Ga", 0.8333, 0.1667, 0.4952], ["N", 0.1667, 0.6667, 0.4813], ["N", 0.3333, 1.0, 0.4813], ["N", 0.1667, 0.1667, 0.4813], ["N", 0.3333, 0.5, 0.4813], ["N", 0.5, 0.8333, 0.4813], ["N", 0.5, 0.3333, 0.4813], ["N", 0.6667, 0.6667, 0.4813], ["N", 0.8333, 1.0, 0.4813], ["N", 0.6667, 0.1667, 0.4813], ["N", 0.8333, 0.5, 0.4813], ["N", 0.0, 0.8333, 0.4813], ["N", 1.0, 0.3333, 0.4813], ["Ga", 0.1667, 0.6667, 0.439], ["Ga", 0.3333, 1.0, 0.439], ["Ga", 0.1667, 0.1667, 0.439], ["Ga", 0.3333, 0.5, 0.439], ["Ga", 0.5, 0.8333, 0.439], ["Ga", 0.5, 0.3333, 0.439], ["Ga", 0.6667, 0.6667, 0.439], ["Ga", 0.8333, 1.0, 0.439], ["Ga", 0.6667, 0.1667, 0.439], ["Ga", 0.8333, 0.5, 0.439], ["Ga", 0.0, 0.8333, 0.439], ["Ga", 1.0, 0.3333, 0.439], ["N", 0.0, 0.5, 0.4251], ["N", 0.1667, 0.8333, 0.4251], ["N", 0.0, 0.0, 0.4251], ["N", 0.1667, 0.3333, 0.4251], ["N", 0.3333, 0.6667, 0.4251], ["N", 0.3333, 0.1667, 0.4251], ["N", 0.5, 0.5, 0.4251], ["N", 0.6667, 0.8333, 0.4251], ["N", 0.5, 0.0, 0.4251], ["N", 0.6667, 0.3333, 0.4251], ["N", 0.8333, 0.6667, 0.4251], ["N", 0.8333, 0.1667, 0.4251], ["Ga", 0.0, 0.5, 0.3827], ["Ga", 0.1667, 0.8333, 0.3827], ["Ga", 0.0, 0.0, 0.3827], ["Ga", 0.1667, 0.3333, 0.3827], ["Ga", 0.3333, 0.6667, 0.3827], ["Ga", 0.3333, 0.1667, 0.3827], ["Ga", 0.5, 0.5, 0.3827], ["Ga", 0.6667, 0.8333, 0.3827], ["Ga", 0.5, 0.0, 0.3827], ["Ga", 0.6667, 0.3333, 0.3827], ["Ga", 0.8333, 0.6667, 0.3827], ["Ga", 0.8333, 0.1667, 0.3827], ["N", 0.1667, 0.6667, 0.3688], ["N", 0.3333, 1.0, 0.3688], ["N", 0.1667, 0.1667, 0.3688], ["N", 0.3333, 0.5, 0.3688], ["N", 0.5, 0.8333, 0.3688], ["N", 0.5, 0.3333, 0.3688], ["N", 0.6667, 0.6667, 0.3688], ["N", 0.8333, 1.0, 0.3688], ["N", 0.6667, 0.1667, 0.3688], ["N", 0.8333, 0.5, 0.3688], ["N", 0.0, 0.8333, 0.3688], ["N", 1.0, 0.3333, 0.3688], ["H", 0.3333, 1.0, 0.3467], ["H", 0.1667, 0.1667, 0.3467], ["H", 0.3333, 0.5, 0.3467], ["H", 0.5, 0.8333, 0.3467], ["H", 0.6667, 0.6667, 0.3467], ["H", 0.6667, 0.1667, 0.3467], ["H", 0.8333, 0.5, 0.3467], ["H", 0.0, 0.8333, 0.3467], ["H", 1.0, 0.3333, 0.3467], ["Ga", 0.0048, 0.503, 0.0066], ["Ga", 0.175, 0.841, 0.9983], ["Ga", 0.0058, 0.0053, 0.999], ["Ga", 0.1767, 0.3367, 0.9987], ["Ga", 0.3414, 0.6719, 0.0003], ["Ga", 0.3385, 0.17, 0.9993], ["Ga", 0.5048, 0.5018, 0.0002], ["Ga", 0.6754, 0.8379, 0.0004], ["Ga", 0.5043, 0.0001, 0.0033], ["Ga", 0.6711, 0.3414, 0.0005], ["Ga", 0.8381, 0.6728, 0.9969], ["Ga", 0.8348, 0.169, 0.999], ["N", 0.1726, 0.6708, 0.0135], ["N", 0.3386, 0.0046, 0.0146], ["N", 0.1713, 0.1693, 0.0139], ["N", 0.3381, 0.5039, 0.0138], ["N", 0.5073, 0.8344, 0.0154], ["N", 0.5052, 0.3376, 0.0144], ["N", 0.6725, 0.6682, 0.0138], ["N", 0.8389, 0.0062, 0.0139], ["N", 0.6722, 0.1741, 0.0142], ["N", 0.8393, 0.5073, 0.0136], ["N", 0.0055, 0.8367, 0.0123], ["N", 0.0056, 0.3352, 0.0131], ["Ga", 0.1694, 0.6694, 0.0565], ["Ga", 0.3336, 0.0012, 0.0562], ["Ga", 0.1672, 0.1665, 0.0557], ["Ga", 0.334, 0.5002, 0.0559], ["Ga", 0.5015, 0.8331, 0.0568], ["Ga", 0.4999, 0.3336, 0.0562], ["Ga", 0.6674, 0.6666, 0.0557], ["Ga", 0.8341, 0.0006, 0.0559], ["Ga", 0.6678, 0.168, 0.0562], ["Ga", 0.8323, 0.5016, 0.0565], ["Ga", 0.0005, 0.8337, 0.055], ["Ga", 0.0009, 0.3315, 0.0563], ["N", 0.0, 0.5, 0.0701], ["N", 0.1667, 0.8333, 0.0701], ["N", 0.0, 0.0, 0.0701], ["N", 0.1667, 0.3333, 0.0701], ["N", 0.3333, 0.6667, 0.0701], ["N", 0.3333, 0.1667, 0.0701], ["N", 0.5, 0.5, 0.0701], ["N", 0.6667, 0.8333, 0.0701], ["N", 0.5, 0.0, 0.0701], ["N", 0.6667, 0.3333, 0.0701], ["N", 0.8333, 0.6667, 0.0701], ["N", 0.8333, 0.1667, 0.0701], ["Ga", 0.0, 0.5, 0.1125], ["Ga", 0.1667, 0.8333, 0.1125], ["Ga", 0.0, 0.0, 0.1125], ["Ga", 0.1667, 0.3333, 0.1125], ["Ga", 0.3333, 0.6667, 0.1125], ["Ga", 0.3333, 0.1667, 0.1125], ["Ga", 0.5, 0.5, 0.1125], ["Ga", 0.6667, 0.8333, 0.1125], ["Ga", 0.5, 0.0, 0.1125], ["Ga", 0.6667, 0.3333, 0.1125], ["Ga", 0.8333, 0.6667, 0.1125], ["Ga", 0.8333, 0.1667, 0.1125], ["N", 0.1667, 0.6667, 0.1264], ["N", 0.3333, 1.0, 0.1264], ["N", 0.1667, 0.1667, 0.1264], ["N", 0.3333, 0.5, 0.1264], ["N", 0.5, 0.8333, 0.1264], ["N", 0.5, 0.3333, 0.1264], ["N", 0.6667, 0.6667, 0.1264], ["N", 0.8333, 1.0, 0.1264], ["N", 0.6667, 0.1667, 0.1264], ["N", 0.8333, 0.5, 0.1264], ["N", 0.0, 0.8333, 0.1264], ["N", 1.0, 0.3333, 0.1264], ["Ga", 0.1667, 0.6667, 0.1688], ["Ga", 0.3333, 1.0, 0.1688], ["Ga", 0.1667, 0.1667, 0.1688], ["Ga", 0.3333, 0.5, 0.1688], ["Ga", 0.5, 0.8333, 0.1688], ["Ga", 0.5, 0.3333, 0.1688], ["Ga", 0.6667, 0.6667, 0.1688], ["Ga", 0.8333, 1.0, 0.1688], ["Ga", 0.6667, 0.1667, 0.1688], ["Ga", 0.8333, 0.5, 0.1688], ["Ga", 0.0, 0.8333, 0.1688], ["Ga", 1.0, 0.3333, 0.1688], ["N", 0.0, 0.5, 0.1826], ["N", 0.1667, 0.8333, 0.1826], ["N", 0.0, 0.0, 0.1826], ["N", 0.1667, 0.3333, 0.1826], ["N", 0.3333, 0.6667, 0.1826], ["N", 0.3333, 0.1667, 0.1826], ["N", 0.5, 0.5, 0.1826], ["N", 0.6667, 0.8333, 0.1826], ["N", 0.5, 0.0, 0.1826], ["N", 0.6667, 0.3333, 0.1826], ["N", 0.8333, 0.6667, 0.1826], ["N", 0.8333, 0.1667, 0.1826], ["Ga", 0.0, 0.5, 0.225], ["Ga", 0.1667, 0.8333, 0.225], ["Ga", 0.0, 0.0, 0.225], ["Ga", 0.1667, 0.3333, 0.225], ["Ga", 0.3333, 0.6667, 0.225], ["Ga", 0.3333, 0.1667, 0.225], ["Ga", 0.5, 0.5, 0.225], ["Ga", 0.6667, 0.8333, 0.225], ["Ga", 0.5, 0.0, 0.225], ["Ga", 0.6667, 0.3333, 0.225], ["Ga", 0.8333, 0.6667, 0.225], ["Ga", 0.8333, 0.1667, 0.225], ["N", 0.1667, 0.6667, 0.2389], ["N", 0.3333, 1.0, 0.2389], ["N", 0.1667, 0.1667, 0.2389], ["N", 0.3333, 0.5, 0.2389], ["N", 0.5, 0.8333, 0.2389], ["N", 0.5, 0.3333, 0.2389], ["N", 0.6667, 0.6667, 0.2389], ["N", 0.8333, 1.0, 0.2389], ["N", 0.6667, 0.1667, 0.2389], ["N", 0.8333, 0.5, 0.2389], ["N", 0.0, 0.8333, 0.2389], ["N", 1.0, 0.3333, 0.2389], ["H", 0.3333, 1.0, 0.261], ["H", 0.1667, 0.1667, 0.261], ["H", 0.3333, 0.5, 0.261], ["H", 0.5, 0.8333, 0.261], ["H", 0.6667, 0.6667, 0.261], ["H", 0.6667, 0.1667, 0.261], ["H", 0.8333, 0.5, 0.261], ["H", 0.0, 0.8333, 0.261], ["H", 1.0, 0.3333, 0.261], ["O", 0.3555, 0.1948, 0.9608], ["Hf", 0.8725, 0.8533, 0.9306], ["O", 0.2731, 0.6807, 0.7022], ["O", 0.8068, 0.0939, 0.801], ["O", 0.1728, 0.355, 0.6489], ["O", 0.5305, 0.8267, 0.9109], ["O", 0.9533, 0.3378, 0.7439], ["O", 0.8309, 0.1845, 0.959], ["O", 0.4826, 0.2975, 0.7357], ["O", 0.0344, 0.4178, 0.807], ["O", 0.6341, 0.978, 0.6955], ["O", 0.9928, 0.8178, 0.9047], ["Sc", 0.548, 0.6684, 0.8758], ["Hf", 0.5254, 0.6816, 0.9393], ["Sc", 0.7212, 0.5121, 0.9261], ["O", 0.8719, 0.0191, 0.9104], ["O", 0.5832, 0.663, 0.7583], ["O", 0.499, 0.5011, 0.9599], ["Hf", 0.4898, 0.1914, 0.7714], ["Hf", 0.8139, 0.4586, 0.6734], ["O", 0.0706, 0.542, 0.8632], ["Hf", 0.0991, 0.5356, 0.7256], ["O", 0.026, 0.339, 0.9036], ["Sc", 0.5383, 0.7957, 0.7276], ["O", 0.6887, 0.3539, 0.9601], ["O", 0.7221, 0.2095, 0.9023], ["Hf", 0.5028, 0.3519, 0.8302], ["Sc", 0.8042, 0.8282, 0.7576], ["Hf", 0.6089, 0.1157, 0.6678], ["O", 0.7165, 0.9539, 0.7479], ["Sc", 0.6102, 0.9857, 0.7835], ["O", 0.9617, 0.5636, 0.7052], ["Hf", 0.5555, 0.6673, 0.8037], ["O", 0.5556, 0.5543, 0.8399], ["O", 0.2515, 0.7244, 0.8118], ["O", 0.6816, 0.6772, 0.9117], ["O", 0.5332, 0.3473, 0.9111], ["O", 0.8666, 0.1512, 0.8598], ["O", 0.6433, 0.3281, 0.8491], ["Sc", 0.7711, 0.1574, 0.7267], ["O", 0.5887, 0.4, 0.7873], ["O", 0.2322, 0.1826, 0.6978], ["O", 0.4927, 0.6349, 0.6989], ["O", 0.5323, 0.9941, 0.9644], ["Hf", 0.7984, 0.9672, 0.6746], ["O", 0.3094, 0.0314, 0.7536], ["O", 0.4697, 0.958, 0.6438], ["O", 0.0061, 0.0259, 0.6541], ["O", 0.4274, 0.0787, 0.6881], ["O", 0.7403, 0.2717, 0.6968], ["Hf", 0.9632, 0.2591, 0.7829], ["Hf", 0.0675, 0.7048, 0.8866], ["O", 0.6964, 0.8536, 0.8611], ["Hf", 0.1654, 0.0628, 0.7734], ["O", 0.4348, 0.8382, 0.7563], ["O", 0.3702, 0.1922, 0.8575], ["Hf", 0.3655, 0.8622, 0.9353], ["Sc", 0.6997, 0.0088, 0.8859], ["O", 0.8386, 0.6718, 0.9571], ["O", 0.9566, 0.4702, 0.6474], ["O", 0.6402, 0.4731, 0.6955], ["Sc", 0.4003, 0.8544, 0.843], ["Sc", 0.8383, 0.9754, 0.8316], ["O", 0.7734, 0.8096, 0.6998], ["Hf", 0.1037, 0.2455, 0.6849], ["O", 0.3747, 0.6998, 0.9608], ["Sc", 0.3003, 0.8277, 0.6726], ["O", 0.695, 0.8222, 0.9611], ["Hf", 0.2778, 0.8458, 0.7787], ["Hf", 0.6461, 0.6381, 0.6739], ["O", 0.4494, 0.0124, 0.7998], ["Hf", 0.1776, 0.0118, 0.6698], ["Sc", 0.0095, 0.1901, 0.9367], ["O", 0.6479, 0.3005, 0.6473], ["O", 0.2134, 0.8618, 0.8599], ["Sc", 0.6215, 0.5031, 0.747], ["O", 0.7761, 0.8159, 0.8], ["O", 0.3278, 0.1695, 0.6469], ["O", 0.9933, 0.0102, 0.9595], ["O", 0.3529, 0.5312, 0.8006], ["O", 0.1454, 0.9144, 0.7999], ["O", 0.5411, 0.0189, 0.8635], ["Sc", 0.0644, 0.1974, 0.8735], ["O", 0.2209, 0.8509, 0.9607], ["O", 0.1964, 0.3859, 0.857], ["Sc", 0.8879, 0.3603, 0.8781], ["O", 0.5404, 0.8298, 0.8135], ["O", 0.0106, 0.9253, 0.7474], ["O", 0.1769, 0.8624, 0.6442], ["O", 0.212, 0.6985, 0.9103], ["O", 0.1842, 0.3319, 0.9593], ["O", 0.6867, 0.8108, 0.6459], ["Sc", 0.2146, 0.517, 0.8924], ["Sc", 0.0097, 0.757, 0.7287], ["O", 0.1241, 0.6911, 0.752], ["O", 0.7804, 0.1124, 0.6468], ["O", 0.8725, 0.5208, 0.8993], ["O", 0.0951, 0.1968, 0.7772], ["O", 0.7957, 0.6145, 0.6492], ["O", 0.0422, 0.0464, 0.8436], ["O", 0.1782, 0.4189, 0.7058], ["O", 0.6526, 0.1652, 0.7594], ["O", 0.3076, 0.6789, 0.646], ["O", 0.1519, 0.8669, 0.698], ["Hf", 0.6481, 0.1741, 0.9424], ["O", 0.3667, 0.6665, 0.8601], ["Sc", 0.5239, 0.1817, 0.8809], ["Sc", 0.3217, 0.5522, 0.6736], ["Sc", 0.2085, 0.0204, 0.8393], ["O", 0.3929, 0.5269, 0.9088], ["O", 0.9181, 0.1308, 0.7017], ["O", 0.4601, 0.0563, 0.9181], ["Sc", 0.4513, 0.267, 0.6936], ["Hf", 0.3557, 0.3236, 0.9323], ["O", 0.8152, 0.6524, 0.7451], ["Hf", 0.2132, 0.5315, 0.8273], ["O", 0.4756, 0.519, 0.6483], ["O", 0.3428, 0.192, 0.8011], ["O", 0.1773, 0.21, 0.9095]]}, "definitions": "The barrier for holes is the channel's valence edge less the insulator's, and that for electrons is the insulator's conduction edge less the channel's. By our own rule, the glass's valence edge passes over one filled level for every 20 anions, which in oxides usually puts it 0.2 to 0.7 eV under the highest, and with nitrogen can put it further. Its conduction edge passes over up to as many empty levels that are spread over fewer than ten atoms.", "run_times": ["r²SCAN and HSE06 on the channel's crystal (4 atoms): 11 s on 16 vCPUs (Intel Xeon).", "melt, quench and vibrations of the glass with PET-MAD, 6 runs (99 atoms): 1,914 to 2,050 s each on 4 vCPUs (AMD EPYC).", "r²SCAN relaxation of the glass in the DFT code, 6 runs (99 atoms): 105 to 473 s each on 16 vCPUs (AMD EPYC, Intel Xeon).", "levels of the glass in the DFT code, once with HSE06 and twice with dielectric-dependent PBE0, 6 runs (99 atoms): 345 to 867 s each on 16 vCPUs (AMD EPYC, Intel Xeon).", "melt and quench of the insulator on the channel with PET-MAD, 10 runs (287 atoms): 755 to 1,766 s each on 16 vCPUs (AMD EPYC, Intel Xeon).", "r²SCAN relaxation of the stack in the DFT code, 10 runs (377 atoms): 460 to 949 s each on 16 vCPUs (AMD EPYC, Intel Xeon)."]}